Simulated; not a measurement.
{"formula": "Ge4Se9", "space_group": "Pca2_1", "property": "piezoelectric response", "method": {"name": "r²SCAN+rVV10, from the Berry phases and stresses of strained cells, the Born charges and the vibrations at Γ, at 0 K, with the response to a field in r²SCAN", "program": "dft", "known_error": "In our tests of r²SCAN on three crystals like wurtzite, d₃₃ was 2 to 20% from the measured one, and a soft crystal's coefficients, or those whose electrons' and atoms' parts largely cancel, can be much further off."}, "notes": ["The coefficients are the independent ones of one domain, in Voigt's notation, with x along a and y in the plane of a and b. e is for a held strain, and d for a free crystal. Both change sign in the inverted crystal.", "The remaining notes are on the crystal's structure and ground state.", "The gap in r²SCAN+rVV10 is typically 20 to 30% too narrow, by our tests."], "caution": "Some of these results are doubtful; see the notes after them.", "structure": {"cell": {"a": 17.842, "b": 7.03, "c": 12.094}, "sites": [["Ge", "4a", 0.0418, 0.1752, 0], ["Ge", "4a", 0.145, 0.6793, 0.498], ["Ge", "4a", 0.1691, 0.8101, 0.9217], ["Ge", "4a", 0.2261, 0.308, 0.934], ["Se", "4a", 0.0082, 0.329, 0.8312], ["Se", "4a", 0.0436, 0.8386, 0.9793], ["Se", "4a", 0.0525, 0.7569, 0.6317], ["Se", "4a", 0.1093, 0.8286, 0.3295], ["Se", "4a", 0.149, 0.2954, 0.0922], ["Se", "4a", 0.1466, 0.341, 0.4809], ["Se", "4a", 0.1774, 0.5366, 0.8083], ["Se", "4a", 0.2157, 0.0538, 0.8058], ["Se", "4a", 0.2432, 0.7878, 0.0811]], "relaxed_in": "r²SCAN+rVV10", "starting_structure": "a measured one from the Crystallography Open Database"}, "values": {"largest_longitudinal_e_C_per_m2": 0.05, "largest_longitudinal_d_pC_per_N": 4.2, "largest_shear_d_pC_per_N": 9.6, "size_of_hydrostatic_d_pC_per_N": 2.5, "largest_longitudinal_g_mV_m_per_N": 64.1, "largest_thickness_coupling_k2_percent": 0.2, "largest_shear_thickness_coupling_k2_percent": 0.5, "largest_clamped_film_e31f_C_per_m2": 0.04, "largest_harvesting_figure_GPa": 0.02, "e_C_per_m2": {"e15": 0.05, "e24": 0.01, "e31": -0.01, "e32": 0.02, "e33": 0.04}, "d_pC_per_N": {"d15": 9.6, "d24": 2.2, "d31": -0.4, "d32": 0.3, "d33": 2.7}, "elastic_constants_GPa": {"C11": 54.7, "C12": 9.2, "C13": 3.0, "C22": 47.7, "C23": 4.8, "C33": 15.5, "C44": 5.3, "C55": 5.1, "C66": 15.3}}, "ground_state": {"method": "r²SCAN+rVV10", "program": "dft", "energy_above_hull_meV_per_atom": 6, "magnetic_order": "none"}, "notes_on_the_results": {"notes": ["The longitudinal e is largest in size along (x, y, z) = (0.59, 0.00, 0.81), at +0.05 C/m². Of that, −0.13 comes from the electrons with the atoms held, and +0.18 from the atoms' shifts, to which the vibration at 250 cm⁻¹ (53% Ge and 47% Se, by kinetic energy) gives +0.15.", "A plate's most nearly longitudinal thickness vibration has a coupling k² of up to 0.2%, with the plate's normal along (x, y, z) = (0.23, 0.00, 0.97). Along it, the static permittivity with the cell held is 5.7, and the stiffness against stretching is 15 GPa. A shear thickness vibration's k² is up to 0.5%, with the normal along a. Its motion is along (x, y, z) = (0.00, 0.00, 1.00), with an e of 0.05 C/m² in size and a stiffness at zero field of 5.1 GPa. The static permittivity along that normal is 10.0.", "In a film that its substrate holds in the plane, the transverse coefficient e₃₁,f, which is the charge on its faces for a stretch in the plane, is up to 0.04 C/m² in size, with the film's normal along (x, y, z) = (0.75, 0.00, 0.66). The harvesting figure e₃₁,f²/ε is under 0.1 GPa.", "In size, the largest longitudinal d is 4.2 pC/N, along (x, y, z) = (0.73, 0.00, 0.69). The largest voltage coefficient g of a plate with electrodes on its faces, which is d over the free crystal's permittivity, both along its normal, is 64.1 mV m/N, along (x, y, z) = (0.55, 0.00, 0.83). The largest shear coefficient of any cut is 9.6 pC/N in size, with the field along a, and the shear in a plane that contains the field. The hydrostatic coefficient, which is the polarisation that an equal pressure on all sides gives, is 2.5 pC/N in size. For a field along the polar axis, in whichever sense gives the larger result, the least of the three principal strain coefficients is −0.4 pC/N. That is no further from zero than its error of 0.8 pC/N, so its sign isn't settled.", "No total e here reaches 0.1 C/m², and two programs' values can differ by 0.02 C/m², so e and the figures that follow from it are rough.", "The lowest vibration at Γ, at 16 cm⁻¹, is too near zero to tell whether the crystal would distort."]}, "run_times": {"this_property": ["r²SCAN+rVV10 finite-difference Γ-point phonons with their ground state (52 atoms, 12 k-points): 91 min on 16 vCPUs (Intel Xeon).", "r²SCAN DFPT permittivity and Born charges with their ground state (52 atoms, 12 k-points, further k-points of its own for the field's response): 10 s on one H100 GPU.", "r²SCAN+rVV10 single point with Berry-phase polarisation, 7 runs (52 atoms, 30 k-points): 77 s to 3.9 min each on 16 vCPUs, summing to 19 min.", "Together these used 29 vCPU-hours and 10 s of an H100."]}}